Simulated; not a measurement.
{"formula": "Ca2Ni4InSb3", "space_group": "P-4m2", "property": "relaxed structure and formation energy", "method": {"name": "r²SCAN", "program": "dft", "known_error": "On compounds other than oxides and halides in our tests, it missed measured formation enthalpies by 0.06 eV per atom and volumes by 1.6% on average. Its competing phases and elements may have used any of our builds. Put on one zero, their energies agreed within 0.13 meV per atom in nine of ten, but about one magnetic run in fifty ended in another state."}, "notes": ["A learned potential took the relaxation's first steps, and DFT finished it. No distortion of lower symmetry was looked for, except any that an order of spins or orbitals brings, so the crystal may be unstable against one.", "The values with spin–orbit coupling rest on a further run, with no atom moved. All the others leave it out.", "The hull is built from a list of measured and predicted phases of these elements, in the same method. Most of those were relaxed by a learned potential and then loosely by DFT, which in a few left the potential's cell as it was.", "In our tests the cohesive energies of 22 transition metals missed by 0.4 eV per atom on average, and a compound carries its elements' errors in proportion.", "The states at the Fermi level are averaged over about 0.1 eV.", "A label such as Ni1 counts that element's sites, in the structure's order.", "Our list of phases has no other structure of this formula, so none was compared."], "structure": {"cell": {"a": 4.342, "c": 10.32}, "sites": [["Ca", "2g", 0, 0.5, 0.2388], ["Ni", "1a", 0, 0, 0], ["Ni", "1b", 0.5, 0.5, 0], ["Ni", "2g", 0, 0.5, 0.6324], ["In", "1c", 0.5, 0.5, 0.5], ["Sb", "1d", 0, 0, 0.5], ["Sb", "2g", 0, 0.5, 0.8724]], "relaxed_in": "r²SCAN", "before_relaxation": {"source": "a calculated one from the Alexandria database", "space_group": "P-4m2", "cell": {"a": 4.388, "c": 10.37}, "sites": [["Ca", "2g", 0, 0.5, 0.2376], ["Ni", "1a", 0, 0, 0], ["Ni", "1b", 0.5, 0.5, 0], ["Ni", "2g", 0, 0.5, 0.6331], ["In", "1c", 0.5, 0.5, 0.5], ["Sb", "1d", 0, 0, 0.5], ["Sb", "2g", 0, 0.5, 0.8729]]}}, "values": {"formation_energy_eV_per_atom": -0.526, "energy_above_hull_meV_per_atom": 31, "cohesive_energy_eV_per_atom": 3.81, "band_gap_eV": 0.0, "states_at_fermi_level_per_eV_per_atom": 0.55, "unenhanced_sommerfeld_coefficient_mJ_per_K2_per_mol_of_atoms": 1.29, "density_g_per_cm3": 6.78, "volume_Å3_per_atom": 19.46, "magnetic_order": "none", "formation_energy_with_spin_orbit_eV_per_atom": -0.525, "band_gap_with_spin_orbit_eV": 0.0, "states_at_fermi_level_with_spin_orbit_per_eV_per_atom": 0.55, "dimensions_of_bonding": 3, "is_polar": false, "nearest_neighbours_Å": {"Ni–Sb": 2.48, "Ni–In": 2.57, "Ca–Sb": 3.28}, "neighbours": {"Ca": "6 Sb (4 at 3.28 and 2 at 3.46 Å), 8 Ni (4 at 3.28 and 4 at 3.35 Å) and 2 In at 3.46 Å [1 more Sb at 3.78 Å]", "Ni1 and Ni2": "4 Sb at 2.54 Å, 4 Ni at 3.07 Å and 4 Ca at 3.28 Å", "Ni3": "3 Sb (1 at 2.48 and 2 at 2.57 Å), 2 In at 2.57 Å and 4 Ca at 3.35 Å", "In": "4 Ni at 2.57 Å, 4 Sb at 3.07 Å and 4 Ca at 3.46 Å [distorted cuboctahedron]", "Sb1": "4 Ni at 2.57 Å, 4 In at 3.07 Å and 4 Ca at 3.46 Å [distorted cuboctahedron]", "Sb2": "5 Ni (1 at 2.48 and 4 at 2.54 Å) and 4 Ca at 3.28 Å [1 more Ca at 3.78 Å]"}, "lowest_mixture_of_other_formulas": [{"formula": "Ni12In3Sb7", "space_group": "P1", "share_of_atoms": 0.412, "formation_energy_eV_per_atom": -0.235, "structure_is_from": "our own calculations"}, {"formula": "Ca11InSb9", "space_group": "Iba2", "share_of_atoms": 0.382, "formation_energy_eV_per_atom": -1.168, "structure_is_from": "the Materials Project"}, {"formula": "Ni", "share_of_atoms": 0.144}, {"formula": "Ni6In5Sb", "space_group": "P-6m2", "share_of_atoms": 0.061, "formation_energy_eV_per_atom": -0.24, "structure_is_from": "our own calculations"}], "energy_above_that_mixture_meV_per_atom": 31}, "notes_on_the_results": {"notes": ["The formation energy is relative to fcc Ca, ferromagnetic fcc Ni, tetragonal In and rhombohedral Sb.", "No lower state came from starting with parallel or opposed spins."]}, "run_times": {"relaxation_and_ground_state": ["The learned potential PET-OMat, first guess at the structure, which DFT may not use (10 atoms): 11 s on 4 vCPUs (AMD EPYC).", "r²SCAN single point, 9 runs (10 atoms): from 12 s (192 k-points, light settings) to 27 s (432 k-points) on 4 vCPUs (AMD EPYC), summing to 2.8 min.", "r²SCAN single point, 3 runs (20 atoms, spin-polarised, light settings): from 25 s (98 k-points) to 38 s (128 k-points) on 16 vCPUs (AMD EPYC), summing to 90 s.", "r²SCAN relaxation (10 atoms, 196 k-points, 4 steps): 25 s on 4 vCPUs (AMD EPYC).", "r²SCAN relaxation (10 atoms, 432 k-points, 4 steps): 15 s on 16 vCPUs (AMD EPYC).", "r²SCAN single point with band energies (10 atoms, 256 k-points, bands at 115 k-points): 17 s on 16 vCPUs (AMD EPYC).", "r²SCAN single point with density of states (10 atoms, 147 k-points, 1,176-point k-mesh for the density of states): 14 s on 16 vCPUs (AMD EPYC).", "r²SCAN+SOC single point with density of states (10 atoms, 147 k-points, 1,176-point k-mesh for the density of states): 46 s on 16 vCPUs (AMD EPYC).", "Together these used 62 vCPU-minutes."]}}